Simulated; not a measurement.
{"formula": "K2CdVCl6", "space_group": "Fm-3m", "property": "band gap", "method": {"name": "HSE06, without phonons or spin–orbit coupling", "program": "dft", "known_error": "In our tests on 44 magnetic insulators of 3d metals, HSE06 missed the measured gap, mostly an edge of absorption, by 0.7 eV on average, and was usually too wide."}, "notes": ["Whether the gap is direct is judged in the zone of the magnetic cell, which is twice as large as the crystal's primitive cell and folds its bands.", "Excitations within a partly filled d shell can absorb light far below this gap.", "The remaining notes are on the crystal's structure and ground state.", "r²SCAN+U+rVV10 can choose the wrong magnetic order, or give one to a crystal that really has none."], "structure": {"cell": {"a": 10.097}, "sites": [["K", "8c", 0.25, 0.25, 0.25], ["Cd", "4a", 0, 0, 0], ["V", "4b", 0.5, 0.5, 0.5], ["Cl", "24e", 0.2552, 0, 0]], "relaxed_in": "r²SCAN+U+rVV10 (U = 1 eV on V)", "starting_structure": "a calculated one from the Open Quantum Materials Database"}, "values": {"band_gap_eV": 2.94, "gap_type": "direct", "least_direct_gap_eV": 2.94, "sizes_of_the_largest_moments_within_atomic_spheres_μB": {"V": 2.49}}, "ground_state": {"method": "r²SCAN+U+rVV10", "program": "dft", "energy_above_hull_meV_per_atom": 58, "band_gap_eV": 2.04, "magnetic_order": "antiferromagnetic"}, "notes_on_the_results": {"notes": ["The remaining notes are on the crystal's structure and ground state.", "The spins lie 7.1 Å or more apart and hardly couple, so they would be paramagnetic at all but the lowest temperatures."]}, "run_times": {"this_property": ["HSE06 single point with band energies (20 atoms, 18 k-points, bands at 4 k-points, spin-polarised): 65 s on 16 vCPUs (Intel Xeon)."]}}